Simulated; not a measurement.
{"formula": "Ba2ZnNbO6", "space_group": "Fm-3m", "property": "electric field gradients and quadrupole couplings", "method": {"name": "r²SCAN", "program": "dft", "known_error": "In our tests on 74 crystals, none a known magnet or with a U, 83 quadrupole couplings lay typically 10% from the measured ones, but small ones can be far off, and in four salts with nearly degenerate d orbitals Fe's Mössbauer splittings were mostly 1.6 to 3 times too large."}, "notes": ["The gradients are for atoms at rest. Vzz is the tensor's principal value of largest size. A coupling is the size of eQVzz/h, for the isotope's tabulated quadrupole moment Q (Stone, IAEA, INDC(NDS)-0833, 2021).", "The gradients are those of the magnetic state, whose order, uneven filling of the orbitals or slight distortion can give a site a gradient or an asymmetry that the structure's symmetry forbids. Where it makes a site's atoms differ, the largest is given. An NQR line leaves out the hyperfine field of that order, which would split it.", "The remaining notes are on the crystal's structure and ground state.", "r²SCAN can give a metal moments that are too large, or that the real one lacks, and can choose the wrong order."], "caution": "The crystal's structure or ground state is in some doubt; see the notes after the results.", "structure": {"cell": {"a": 8.158}, "sites": [["Ba", "8c", 0.25, 0.25, 0.25], ["Zn", "4a", 0, 0, 0], ["Nb", "4b", 0.5, 0.5, 0.5], ["O", "24e", 0.2563, 0, 0]], "relaxed_in": "r²SCAN", "starting_structure": "a calculated one from the Alexandria database"}, "values": {"sites": {"Ba": {"Vzz_1e21_V_per_m2": 0.0}, "Zn": {"Vzz_1e21_V_per_m2": 0.0}, "Nb": {"Vzz_1e21_V_per_m2": 0.0}, "O": {"Vzz_1e21_V_per_m2": 4.4, "asymmetry": 0.0, "Vzz_axis": "along ⟨100⟩ (along its bonds to Nb and Zn)", "isotope": "17O", "quadrupole_coupling_size_MHz": 2.73, "highest_NQR_line_MHz": 0.818}}}, "ground_state": {"method": "r²SCAN", "program": "dft", "energy_above_hull_meV_per_atom": 84, "magnetic_order": "ferromagnetic"}, "notes_on_the_results": {"notes": ["Among the atoms of O, Vzz lies along 3 different directions.", "By Löwdin's projections, O's p orbital along the axis of Vzz holds 1.61 electrons, and the two across it 1.67 each on average. These counts move charge from anions to cations, so they compare only between sites with like neighbours, and to about 0.03 electron. In our tests an imbalance of under 0.2 electron followed the gradient poorly.", "The remaining notes are on the crystal's structure and ground state.", "The crystal's carriers and moments are those of holes in its anions' p bands. A functional without exact exchange spreads such holes too far, and so can a hybrid on the same symmetric structure. A real crystal would probably trap them, on single anions or in bonds between two, and not be a magnetic metal."]}, "run_times": {"this_property": ["r²SCAN single point with electric field gradients (10 atoms, 14×14×14 k-mesh, spin-polarised): 20 s on 16 vCPUs (AMD EPYC).", "r²SCAN single point with electric field gradients (10 atoms, 11×11×11 k-mesh, spin-polarised): 47 s on 4 vCPUs (Intel Xeon).", "r²SCAN single point (10 atoms, 9×9×9 k-mesh, spin-polarised): 43 s on 4 vCPUs (Intel Xeon).", "Together these used 11 vCPU-minutes."]}}